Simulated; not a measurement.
{"material": "amorphous InGaZnO₄", "defect": "interstitial H", "method": "These results are calculated by density functional theory, in the hybrid HSE06 unless a key names another functional. The film is modelled by 6 periodic cells, with no surface, which were chosen from 8 for a low energy and a wide gap. First the learned potential PET-MAD-S 1.6 quenched them from the melt at about 60 K/ps, with springs to keep hot anions from pairing. r²SCAN then aged each by keeping whichever of over 100 local disturbances lowered it, and r²SCAN+rVV10 relaxed it to zero stress. Plain r²SCAN then relaxed its atoms once more. Each site is a random hollow of a cell. The film only relaxes about the defect, and isn't melted or annealed with it, so an impurity that was there during growth may be bonded otherwise. The search can move the defect by a bond or more, and to another place at each charge. Our plane-wave PAW DFT code relaxed each charge at fixed volume and spin, first in r²SCAN (500 eV) from distorted starts and from the neighbouring charges' structures, and then in HSE06 (450 eV) from the best of those, at the k-point (¼, ¼, ¼), with Γ too for the band edges. Spin–orbit coupling and zero-point motion are left out. Charged cells have Kumagai and Oba's correction, and vertical levels that of Gake et al., both in our own code, with the film's dielectric constants from perturbation theory in r²SCAN, at Γ in one to three of its cells.", "known_error": "In our tests, mostly on vacancies, H and main-group guests in oxides and nitrides, a site's thermodynamic level in HSE06 moved by 0.05 eV in VASP at the same structures (root mean square), by 0.2 in a cell four times as large, and by 0.2 with 60% more starts, which moved a mean of six sites by 0.1. Most hardly moved, and a few by 1 eV or more. Those starts moved HSE06's vertical levels by 0.4 eV, and formation energies in both HSE06 and r²SCAN by 0.2, apart from two sites in Si₃N₄. Where we compared them, HSE06's gaps of such cells lay from about 1.5 eV under measured ones (SiO₂ and AlN) to about 1 over (Nb₂O₅), so whether a level near an edge is in a real film's gap isn't settled.", "check_against_measurements": "In HSE06, eleven vertical levels in amorphous oxides were 0.9 eV from measured absorption, photoemission and detrapping energies (root mean square), which misses our bar of 0.6, though an absorption also has the attraction that these leave out. The error in a change was 1.2 eV, against 2.1 for predicting none. HSE06's thermodynamic levels in two silicate glasses failed against redox potentials in melts: under 80% of pairs were in order, and changes were worse than predicting none. A melt compensates each charge and these cells don't, and the errors follow the defect's charge, by about 1 eV for each unit.", "definitions": "A level is the Fermi level at which two relaxed charges are equal in energy, whatever barrier lies between them. A vertical level keeps the atoms of its first charge, and has no attraction between electron and hole. Each method's edges are its own highest filled and lowest empty levels of the same cell with nothing added. They can be tail states, and they and the film's own traps can lie on the miscoordinated atoms that a fast quench leaves. U is the level at which a charge gains an electron less that at which it loses one. It is given only at sites where every carrier is on or beside the defect, so its mean needn't be the difference of the mean levels. A carrier counts as spread if under about half of it lies in a sphere of 15 atoms' volume. So small a cell can't hold a shallow, hydrogen-like state. A state with no unpaired electron is spin-restricted. Each method has its own state of each charge, which is the lowest that it found, except that one with a spread carrier has to be 0.7 eV lower to count, and one with a carrier trapped elsewhere 0.5 eV. Charges that weren't tried can be lower, as the film itself can trap further carriers. A bond is any contact within 0.45 Å of the covalent radii's sum that no third atom bridges at over 80°. Formation energies have the Fermi level at the method's own valence edge, and exchange atoms with H₂ molecules. They leave out what the glass itself gained, where undoing the defect shows a gain. An atom's spin or share is that in its Voronoi cell.", "charges_tried": ["+1", "0", "−1"], "site": "8 of 12", "place_angstrom": [5.22, 8.64, 2.96], "the_host_cells_atoms_by_number_of_bonds_in_r2scan": {"Ga": {"4": 6, "5": 8, "6": 1}, "In": {"5": 10, "6": 5}, "O": {"3": 24, "4": 36}, "Zn": {"4": 9, "5": 6}}, "structure_before_relaxing_made_from_the_r2scan_host": {"lattice_angstrom": [[10.762, 0.066, 0.097], [0.063, 10.805, 0.177], [0.095, 0.18, 10.939]], "positions_angstrom": {"Ga1": [2.59, 1.94, 9.95], "Ga2": [9.46, 5.18, 1.3], "Ga3": [8.39, 5.13, 3.94], "Ga4": [1.26, 4.55, 8.1], "Ga5": [6.29, 9.72, 11.12], "Ga6": [4.01, 0.73, 1.12], "Ga7": [6.74, 2.55, 2.58], "Ga8": [10.68, 6.8, 5.81], "Ga9": [8.2, 8.57, 4.91], "Ga10": [0.87, 7.82, 10.65], "Ga11": [3.27, 10.95, 4.59], "Ga12": [10.82, 9.31, 8.26], "Ga13": [5.03, 8.96, 6.16], "Ga14": [10.84, 10.17, 5.41], "Ga15": [7.65, 3.0, 7.92], "In16": [9.28, 6.02, 9.02], "In17": [0.11, 2.49, 3.29], "In18": [4.53, 4.32, 8.61], "In19": [1.58, 4.73, 0.12], "In20": [3.79, 6.86, 1.08], "In21": [5.02, 1.25, 7.4], "In22": [2.47, 7.81, 7.76], "In23": [6.45, 4.66, 0.59], "In24": [7.12, 6.26, 6.6], "In25": [5.58, 7.35, 9.18], "In26": [9.94, 1.98, 0.24], "In27": [10.5, 1.49, 8.12], "In28": [7.66, 9.73, 8.04], "In29": [9.11, 10.71, 2.88], "In30": [1.54, -0.77, 1.87], "O31": [0.79, 1.58, 9.8], "O32": [6.65, 2.2, 6.33], "O33": [8.01, 4.81, 7.81], "O34": [10.56, 5.55, 7.14], "O35": [3.7, 5.92, 4.23], "O36": [1.93, 3.27, 3.97], "O37": [2.5, 5.78, 7.56], "O38": [8.74, 2.41, 9.47], "O39": [5.19, 3.3, 3.35], "O40": [0.21, 6.23, 1.0], "O41": [3.24, 0.99, 2.78], "O42": [0.17, 4.73, 9.59], "O43": [0.91, 6.65, 4.17], "O44": [9.47, 10.35, 9.03], "O45": [1.7, 10.01, 4.28], "O46": [2.45, 6.85, 10.43], "O47": [6.78, 5.02, 4.88], "O48": [5.78, 6.3, 1.88], "O49": [5.98, 2.78, 8.81], "O50": [10.55, 3.63, 1.44], "O51": [3.52, 1.16, 5.84], "O52": [9.92, 0.97, 4.46], "O53": [4.34, 8.73, 8.19], "O54": [4.11, 3.74, 6.53], "O55": [4.89, 8.53, 10.82], "O56": [5.25, 6.01, 7.52], "O57": [10.02, 9.07, 4.0], "O58": [6.51, 7.97, 5.59], "O59": [0.98, 3.03, 7.03], "O60": [4.65, 9.75, 4.46], "O61": [8.87, 6.41, 2.65], "O62": [7.66, 8.47, 0.38], "O63": [3.41, 2.37, 0.53], "O64": [7.3, 1.08, 3.52], "O65": [8.87, 6.82, 5.34], "O66": [8.54, 0.46, 0.73], "O67": [9.07, 2.29, 6.86], "O68": [7.85, 4.05, 2.41], "O69": [2.81, 10.54, 0.41], "O70": [7.53, 7.61, 8.38], "O71": [5.66, 10.69, 1.51], "O72": [9.84, 4.11, 4.41], "O73": [6.04, 10.35, 6.89], "O74": [6.3, 2.59, 0.79], "O75": [10.92, 0.94, 1.97], "O76": [0.5, 8.24, 6.59], "O77": [1.64, 9.1, 9.21], "O78": [10.29, 7.79, 9.43], "O79": [2.63, 3.78, 9.35], "O80": [3.59, 0.92, 8.82], "O81": [8.37, 5.52, 10.86], "O82": [0.57, 10.71, 7.01], "O83": [2.87, 4.91, 1.76], "O84": [3.44, 7.96, 5.93], "O85": [5.09, 5.59, 10.27], "O86": [6.61, 10.75, 9.64], "O87": [8.71, 9.92, 6.14], "O88": [10.83, 8.96, 1.07], "O89": [7.55, 9.1, 3.23], "O90": [2.63, 8.15, 2.28], "Zn91": [9.31, 9.74, 10.92], "Zn92": [3.38, 3.04, 2.48], "Zn93": [2.5, 2.79, 5.85], "Zn94": [7.36, 7.53, 2.01], "Zn95": [2.01, 5.19, 3.55], "Zn96": [7.1, 1.61, 10.35], "Zn97": [2.75, 7.88, 4.16], "Zn98": [6.07, 10.35, 3.41], "Zn99": [5.56, 3.35, 5.28], "Zn100": [5.35, 5.39, 3.52], "Zn101": [10.04, 3.86, 6.28], "Zn102": [10.63, 7.55, 2.73], "Zn103": [8.13, 1.13, 5.47], "Zn104": [3.49, 9.87, 9.66], "Zn105": [3.84, 5.79, 6.11], "H106": [5.22, 8.64, 2.96]}}, "gap_in_hse06_ev": 2.61, "gap_in_r2scan_ev": 1.39, "levels": [{"charges": "+1/0", "above_valence_edge_in_hse06_ev": null, "below_conduction_edge_in_hse06_ev": null, "notes_on_hse06": ["Here there is no value, as a carrier is spread over the cell at charge 0."]}, {"charges": "0/−1", "above_valence_edge_in_hse06_ev": null, "below_conduction_edge_in_hse06_ev": null, "notes_on_hse06": ["Here there is no value, as a carrier is spread over the cell at charge 0."]}, {"charges": "+1/−1", "above_valence_edge_in_hse06_ev": 3.49, "below_conduction_edge_in_hse06_ev": -0.87, "notes_on_hse06": ["Here it lies above the conduction edge, so charge −1 is at best metastable."]}], "vertical_levels": [{"from_charge": "−1", "to_charge": "0", "above_valence_edge_in_hse06_ev": 0.32, "below_conduction_edge_in_hse06_ev": 2.29}], "states_in_hse06": [{"charge": "+1", "unpaired_electrons": 0, "carriers": "on or beside the defect", "lowest_of_the_charges_tried_at_fermi_levels": "throughout the gap", "formation_energy_in_hse06_ev": -2.99, "formation_energy_in_r2scan_ev": -2.11, "correction_included_in_hse06_ev": 0.16, "bonds_of_the_added_H": "O at 0.98 Å", "unpaired_electrons_tried_in_either_method": [0], "starts": {"HSE06": 1, "r²SCAN": 21}, "largest_force_ev_per_angstrom": 0.026, "relaxed_positions_of_atoms_that_moved_over_0.15_angstrom": {"Ga1": [2.54, 2.25, 9.75], "Ga5": [5.86, 9.72, 10.8], "Ga6": [3.87, 0.91, 1.09], "Ga9": [8.21, 8.54, 4.73], "Ga12": [10.94, 9.21, 8.17], "Ga13": [5.12, 8.91, 5.79], "In18": [4.75, 4.42, 8.57], "In20": [3.65, 6.82, 1.43], "In21": [5.15, 1.02, 7.6], "In22": [3.22, 7.63, 8.39], "In25": [6.22, 7.23, 9.5], "In30": [1.3, -0.89, 1.96], "O32": [6.64, 2.01, 6.41], "O33": [7.75, 4.84, 7.97], "O34": [10.42, 5.49, 7.17], "O35": [3.7, 6.16, 4.26], "O37": [2.27, 6.07, 7.45], "O39": [5.23, 3.4, 3.47], "O41": [3.51, 1.19, 2.85], "O43": [0.9, 6.6, 4.35], "O44": [9.51, 10.24, 8.93], "O51": [3.73, 1.25, 5.88], "O53": [4.69, 8.73, 9.56], "O54": [4.16, 3.99, 6.52], "O55": [4.86, 8.75, 12.27], "O56": [5.14, 6.37, 7.7], "O57": [10.06, 9.13, 3.86], "O58": [6.5, 7.83, 5.3], "O60": [4.67, 9.8, 4.25], "O62": [7.23, 8.34, 0.03], "O63": [3.02, 2.42, 0.53], "O69": [2.86, 10.3, 0.76], "O70": [7.76, 7.59, 8.18], "O71": [5.61, 10.96, 1.1], "O73": [5.8, 9.96, 7.1], "O76": [0.14, 8.41, 6.38], "O77": [1.74, 8.97, 9.09], "O79": [2.77, 4.01, 9.24], "O84": [3.49, 8.18, 6.26], "O85": [5.28, 5.59, 10.28], "O86": [6.64, 10.83, 9.45], "O87": [8.5, 9.96, 5.95], "O88": [10.73, 8.95, 0.9], "O89": [7.55, 9.11, 3.03], "O90": [2.16, 7.98, 2.48], "Zn91": [9.15, 9.65, 10.8], "Zn92": [3.42, 3.14, 2.65], "Zn93": [2.61, 2.8, 5.97], "Zn94": [7.24, 7.54, 1.87], "Zn95": [2.03, 5.2, 3.73], "Zn96": [7.09, 1.54, 10.49], "Zn97": [2.51, 8.0, 4.47], "Zn98": [6.0, 10.31, 2.97], "Zn99": [5.56, 3.21, 5.4], "Zn100": [5.4, 5.46, 3.72], "Zn101": [10.18, 3.79, 6.19], "Zn102": [10.75, 7.44, 2.77], "Zn104": [2.99, 10.17, 9.8], "Zn105": [3.73, 5.93, 6.15], "H106": [4.0, 9.19, 1.33]}}, {"charge": "0", "unpaired_electrons": 1, "carriers": "some spread over the cell", "bonds_of_the_added_H": "O at 0.98 Å", "atoms_with_most_spin": [{"atom": "In17", "spin": 0.02, "from_the_added_atom_angstrom": 6.0, "bonds": "O at 2.11, O at 2.12, O at 2.15, O at 2.15, O at 2.24 Å"}], "other_minima": [{"uncorrected_energy_over_this_in_hse06_ev": 2.3, "unpaired_electrons": 1, "carriers": "on or beside the defect"}], "unpaired_electrons_tried_in_either_method": [1], "starts": {"HSE06": 3, "r²SCAN": 24}, "largest_force_ev_per_angstrom": 0.018, "relaxed_positions_of_atoms_that_moved_over_0.15_angstrom": {"Ga1": [2.54, 2.24, 9.75], "Ga5": [5.86, 9.73, 10.8], "Ga6": [3.88, 0.91, 1.09], "Ga9": [8.21, 8.54, 4.73], "Ga12": [10.94, 9.22, 8.17], "Ga13": [5.11, 8.9, 5.8], "In18": [4.75, 4.41, 8.58], "In20": [3.65, 6.81, 1.43], "In21": [5.15, 1.02, 7.6], "In22": [3.22, 7.62, 8.39], "In25": [6.21, 7.23, 9.51], "In30": [1.3, -0.89, 1.95], "O32": [6.64, 2.01, 6.41], "O33": [7.74, 4.84, 7.97], "O34": [10.41, 5.48, 7.17], "O35": [3.7, 6.16, 4.26], "O37": [2.25, 6.06, 7.44], "O39": [5.23, 3.4, 3.46], "O41": [3.5, 1.19, 2.85], "O43": [0.9, 6.6, 4.35], "O44": [9.51, 10.25, 8.93], "O51": [3.72, 1.24, 5.88], "O53": [4.69, 8.74, 9.56], "O54": [4.16, 3.98, 6.53], "O55": [4.86, 8.76, 12.27], "O56": [5.13, 6.37, 7.71], "O57": [10.05, 9.13, 3.86], "O58": [6.49, 7.83, 5.29], "O60": [4.66, 9.8, 4.25], "O62": [7.24, 8.35, 0.03], "O63": [3.04, 2.43, 0.52], "O69": [2.86, 10.31, 0.75], "O70": [7.76, 7.58, 8.18], "O71": [5.61, 10.96, 1.11], "O73": [5.8, 9.96, 7.09], "O76": [0.14, 8.41, 6.38], "O77": [1.75, 8.97, 9.09], "O79": [2.76, 4.01, 9.24], "O84": [3.49, 8.18, 6.26], "O85": [5.26, 5.59, 10.29], "O86": [6.64, 10.83, 9.45], "O87": [8.5, 9.96, 5.95], "O88": [10.73, 8.96, 0.89], "O89": [7.55, 9.11, 3.04], "O90": [2.16, 7.98, 2.48], "Zn91": [9.15, 9.66, 10.8], "Zn92": [3.42, 3.14, 2.65], "Zn93": [2.6, 2.8, 5.97], "Zn94": [7.25, 7.54, 1.87], "Zn95": [2.03, 5.2, 3.74], "Zn96": [7.09, 1.55, 10.48], "Zn97": [2.51, 8.0, 4.47], "Zn98": [6.0, 10.31, 2.98], "Zn99": [5.56, 3.22, 5.39], "Zn100": [5.4, 5.46, 3.72], "Zn101": [10.18, 3.79, 6.19], "Zn102": [10.76, 7.45, 2.77], "Zn104": [3.02, 10.16, 9.8], "Zn105": [3.73, 5.93, 6.16], "H106": [4.0, 9.2, 1.33]}}, {"charge": "−1", "unpaired_electrons": 0, "formation_energy_in_hse06_ev": 3.98, "correction_included_in_hse06_ev": 0.14, "bonds_of_the_added_H": "In at 1.84, Zn at 1.85 Å", "other_minima": [{"uncorrected_energy_over_this_in_hse06_ev": -0.57, "unpaired_electrons": 0, "carriers": "some spread over the cell"}], "unpaired_electrons_tried_in_either_method": [0], "starts": {"HSE06": 2, "r²SCAN": 15}, "largest_force_ev_per_angstrom": 0.016, "relaxed_positions_of_atoms_that_moved_over_0.15_angstrom": {"Ga3": [8.38, 4.97, 3.86], "In20": [3.74, 7.06, 1.24], "In30": [1.32, -0.83, 1.92], "O41": [3.76, 1.15, 2.93], "O43": [0.75, 6.3, 4.26], "O45": [1.67, 10.42, 4.22], "O46": [2.5, 6.95, 10.56], "O48": [5.95, 6.18, 1.8], "O63": [3.17, 2.24, 0.62], "O65": [8.88, 6.94, 5.46], "O68": [7.92, 3.89, 2.36], "O69": [2.83, 10.27, 0.67], "O72": [9.77, 3.98, 4.46], "O80": [3.64, 0.88, 8.99], "O85": [5.19, 5.54, 10.16], "O88": [10.76, 9.04, 0.92], "O90": [2.07, 8.01, 2.48], "Zn97": [3.34, 7.95, 3.96], "Zn102": [10.87, 7.45, 2.84], "H106": [4.58, 7.99, 2.58]}}]}